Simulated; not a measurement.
{"formula": "LaAg5S4", "space_group": "C2/m", "property": "effective masses", "method": {"name": "r²SCAN without spin–orbit coupling or phonons, as the bare bands' conductivity masses, averaged over each edge's carriers at 300 K", "program": "The DFT code and BoltzTraP2 26.3.1"}, "notes": ["A carrier's mass is the harmonic mean over directions.", "The distance to the next band is the least at one k-point, among the states within 0.1 eV of the edge.", "Coordinates of k are in the reciprocal axes of the conventional cell.", "The remaining notes are on the crystal's structure and ground state.", "r²SCAN puts Cu's and Ag's filled d levels too high, so such a compound's gap is typically 0.6 to 1.1 eV too narrow, and can close."], "caution": "Some of these results are doubtful; see the notes after them.", "values": {"electron_mass_mₑ": 0.17, "electron_masses_by_direction_mₑ": {"at 2° from c": 0.12, "along b": 0.19, "at 2° from the normal to the bc plane": 0.21}, "electron_density_of_states_mass_mₑ": 0.16, "effective_density_of_conduction_states_at_300_K_per_cm3": 1.6e+18, "conduction_bottom_at": "Γ", "distance_to_the_next_conduction_band_eV": 1.89, "hole_mass_mₑ": 0.86, "hole_masses_by_direction_mₑ": {"at 15° from a": 0.41, "at 15° from the normal to the ab plane": 1.2, "along b": 5.0}, "hole_density_of_states_mass_mₑ": 1.9, "effective_density_of_valence_states_at_300_K_per_cm3": 6.7e+19, "valence_top_at": "near k = (0, 0.59, 0)", "distance_to_the_next_valence_band_eV": 0.08}, "structure": {"cell": {"a": 8.185, "b": 14.099, "c": 4.257, "beta": 115.2}, "sites": [["Ag", "2a", 0, 0, 0], ["Ag", "8j", 0.2313, 0.3207, 0.2184], ["La", "2d", 0, 0.5, 0.5], ["S", "4h", 0, 0.2929, 0.5], ["S", "4i", 0.2349, 0, 0.7881]], "relaxed_in": "r²SCAN", "starting_structure": "a calculated one from the Alexandria database"}, "ground_state": {"method": "r²SCAN", "program": "dft", "energy_above_hull_meV_per_atom": 56, "magnetic_order": "none"}, "notes_on_the_results": {"notes": ["The gap of these bands, 0.54 eV, is well under HSE06's with spin–orbit coupling, 1.10, so a light band's mass is probably too light."], "on_the_method": {"known_error": "These bands' gap is far from HSE06's, which our tests don't cover, and a light band's mass can then be off by a factor of two or more."}}, "run_times": {"this_property": ["r²SCAN single point with band energies, 5 runs (10 atoms, 120 k-points): from 10 s (bands at 78 k-points) to 16 s (bands at 279 k-points) on 16 vCPUs (AMD EPYC), summing to 63 s.", "r²SCAN single point with band energies (10 atoms, 120 k-points, bands at 1 k-point): 12 s on 4 vCPUs (AMD EPYC).", "BoltzTraP2, band interpolation and Boltzmann transport (10 atoms, 4 bands, 581 irreducible k-points): 6 s on 4 vCPUs (AMD EPYC).", "Together these used 18 vCPU-minutes."]}}